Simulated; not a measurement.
{"material": "amorphous Si₈₁Y₁₃La₆ oxide", "nominal_atomic_percent": {"La": 2.07, "O": 65.58, "Si": 27.88, "Y": 4.48}, "how_its_cells_were_made": "The learned potential PET-MAD-S 1.6 cooled 6 melts of about 99 atoms (starting temperature 3800 to 4300 K) at 84 to 96 K/ps, with its pressure corrected to DFT's, to 45% of their starting temperature, and then to 300 K in a few ps. VASP, in r²SCAN+rVV10 without spin, then relaxed each glass's atoms and volume at 0 K. Springs kept the hot anions from pairing. So fast a quench leaves more disorder than a real glass has, and the composition may really crystallise or unmix.", "cell": "Number 4 of 6. One cell's values scatter about the glass's.", "atoms_in_the_cell": {"La": 1, "O": 65, "Si": 28, "Y": 5}, "structure": {"method": "A learned potential's quench, last relaxed in r²SCAN+rVV10 by our DFT code.", "cubic_cell_side_angstrom": 11.155, "positions_angstrom": {"La": [[10.09, 8.27, 1.2]], "O": [[0.22, 10.03, 1.3], [5.89, 1.15, 3.24], [7.63, 0.1, 1.2], [4.01, 1.93, 4.63], [9.66, 4.95, 3.65], [10.09, 2.32, 5.35], [1.57, 0.26, 3.46], [5.95, 4.95, 0.57], [0.15, 5.67, 1.58], [7.41, 6.24, 3.22], [5.44, 9.82, 1.69], [2.43, 5.47, 6.47], [0.34, 3.3, 2.74], [7.35, 10.24, 3.59], [9.32, 4.01, 1.23], [0.71, 8.84, 3.83], [3.07, 4.54, 8.87], [6.03, 8.55, 9.9], [5.91, 0.07, 10.34], [4.36, 8.36, 6.42], [11.03, 8.55, 8.84], [9.62, 7.63, 4.04], [8.38, 0.81, 9.92], [4.78, 6.0, 7.5], [7.76, 3.05, 7.41], [2.41, 8.24, 8.83], [0.39, 6.79, 5.56], [2.12, 2.16, 9.4], [5.98, 3.85, 9.25], [1.67, 1.2, 0.82], [4.78, 6.1, 4.87], [8.54, 5.78, 5.68], [3.02, 1.31, 7.06], [2.91, 9.22, 2.43], [6.64, 2.36, 0.22], [7.62, 5.61, 8.11], [10.58, 9.15, 6.15], [9.18, 9.45, 10.63], [8.91, 7.81, 7.53], [4.94, 8.65, 3.93], [4.13, 10.17, 8.88], [5.39, 10.7, 5.38], [4.24, 3.36, 2.58], [4.79, 7.28, 1.72], [7.74, 8.58, 1.59], [4.15, 3.07, 10.84], [8.65, 6.3, 0.01], [2.84, 9.85, 5.0], [9.53, 10.46, 8.21], [8.43, 3.88, 9.87], [0.01, 4.35, 6.54], [6.6, 10.41, 8.0], [2.13, 10.07, 10.72], [1.95, 4.34, 0.01], [0.68, 6.24, 8.17], [6.3, 3.57, 4.15], [4.1, 3.58, 6.6], [10.99, 0.3, 10.3], [1.65, 10.8, 8.33], [6.66, 7.38, 6.32], [0.45, 1.85, 7.42], [10.7, 4.81, 10.33], [1.01, 6.94, 10.67], [1.72, 2.8, 5.33], [7.47, 1.12, 5.38]], "Si": [[1.04, 7.47, 9.12], [7.93, 6.68, 6.95], [5.1, 6.93, 6.19], [7.11, 0.86, 11.04], [6.53, 0.2, 4.43], [4.45, 8.72, 2.38], [1.78, 1.23, 8.11], [5.69, 3.6, 10.87], [0.87, 5.7, 6.66], [0.75, 5.41, 0.06], [4.38, 9.44, 5.23], [7.04, 9.96, 2.01], [3.63, 4.9, 7.4], [2.62, 9.83, 9.21], [1.97, 9.91, 3.61], [3.21, 2.41, 5.92], [5.16, 2.54, 3.62], [7.45, 4.09, 8.62], [0.99, 11.02, 0.29], [10.94, 8.13, 4.93], [2.81, 3.47, 10.06], [9.59, 10.78, 9.91], [0.24, 2.79, 6.1], [5.7, 9.99, 9.27], [9.19, 4.8, 10.95], [10.02, 8.97, 7.66], [8.72, 6.25, 4.08], [10.47, 4.4, 2.32]], "Y": [[6.6, 7.19, 0.23], [8.23, 3.32, 5.22], [7.89, 0.74, 7.51], [2.09, 2.12, 2.64], [5.39, 5.42, 2.95]]}}, "density": {"method": "The volume that VASP's r²SCAN+rVV10 gave after the learned potential's quench.", "known_error": "It was 4% from the measured density (root mean square) in 45 oxide glasses and dense films.", "g_per_cm3": 2.88}, "thermal_conductivity": {"method": "Calculated by the harmonic theory of Allen and Feldman, in r²SCAN+rVV10 without spin, by our plane-wave PAW DFT code. That relaxed the cell's atoms again at its volume, to 0.003 eV/Å, and found its force constants by perturbation theory, at 500 eV and Γ. They were interpolated to 4×4×4 wavevectors, with the long-ranged forces of the Born charges. A mode's diffusivity sums its couplings to the others by the heat flux, and we gave that sum's delta function a Gaussian's standard deviation of 1.5 meV, which is four spacings of the lower half of the modes. The modes have Bose–Einstein statistics, and the structure is frozen at every temperature. Anharmonicity, the long free paths of sound waves, any electrons' heat and a film's interfaces are left out.", "known_error": "It usually reads low, and it failed its check on films. For about 55 bulk oxide glasses at room temperature, it gave a median 0.8 of the measured value, and 0.65 to 1.1 for eight in ten. About a quarter of those were measured as diffusivities, which we multiplied by our own heat capacities. For 19 oxide and nitride films the median was 0.8 too, but that range was 0.5 to 1.6, and it predicted the changes between one laboratory's films no better than assuming none. In–Zn and In–Ga–Zn oxides read 0.45 to 0.75, and no oxide of Hf or Zr could be checked. Other temperatures are nearly unchecked, and the cold values can be much lower still, as Si₃N₄'s was at 100 K.", "at_300_k_w_per_m_k": 0.727, "along_x_y_and_z_at_300_k_w_per_m_k": [0.748, 0.746, 0.686], "by_temperature_w_per_m_k": {"100 K": 0.37, "150 K": 0.506, "200 K": 0.602, "250 K": 0.672, "300 K": 0.727, "400 K": 0.804, "500 K": 0.853, "600 K": 0.886}}, "dielectric_response": {"method": "Perturbation theory in r²SCAN+rVV10 by our DFT code, on a shifted 2×2×2 mesh, with the ions' part from the harmonic modes at Γ. One soft mode can dominate that part in a cell.", "known_error": "These weren't themselves checked against measurements. In 356 oxide cells both constants were a median 2% above those of a method in VASP, whose static constant erred by about 25% against measured oxides. That one was 1.6 to 1.8 times too high for five of nine films with much La or Zr, and only 0.4 to 0.6 of the four highest measured constants, those of Nb₂O₅, SrTa₂O₆, LaLuO₃ and a bismuth borate.", "electronic_dielectric_constant": 2.49, "static_dielectric_constant": 5.75, "mean_born_charges_e": {"La": 3.74, "O": -1.72, "Si": 3.23, "Y": 3.55}}, "run_times": ["r²SCAN+rVV10 relaxation, perturbation theory with a field and Allen–Feldman sums in our DFT code (99 atoms): 435 s on 16 vCPUs (AMD EPYC)."]}